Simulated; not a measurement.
{"formula": "CdSnSbAs", "space_group": "R3m", "property": "Mössbauer parameters", "of": {"nucleus": "121Sb"}, "method": {"name": "r²SCAN+rVV10", "program": "dft", "known_error": "In our tests its isomer shifts missed 16 measured ones by 0.5 mm/s on average, and its quadrupole couplings missed 83 measured ones of various elements, three of them Sb's, by 10% in the median."}, "notes": ["The parameters are for atoms at rest. Velocities are for the γ ray of 37.13 keV. The coupling is eQVzz, for the ground level's tabulated quadrupole moment Q of −543 mb (Stone, IAEA, INDC(NDS)-0833, 2021).", "The isomer shift is against InSb, from the density at the nucleus by a straight line that is fitted to the measured shifts of 16 sites. In our tests that line put InSb itself at +0.47 mm/s, and not at zero. How well it ranks similar crystals hasn't been tested.", "Spin–orbit coupling is left out, which can move the gradients at and beside Sn and Sb. In our tests it moved some heavy elements' by next to nothing, and Bi's in Bi₂Se₃ by over half."], "caution": "The crystal's structure or ground state is in some doubt; see the notes after the results.", "values": {"sites": {"Sb": {"isomer_shift_mm_per_s": -0.9, "quadrupole_coupling_mm_per_s": 6.94, "Vzz_1e21_V_per_m2": -15.8, "asymmetry": 0, "Vzz_axis": "along c (towards a neighbouring Cd)"}}}, "structure": {"cell": {"a": 4.454, "c": 21.735}, "sites": [["Cd", "3a", 0, 0, 0], ["Sn", "3a", 0, 0, 0.4722], ["Sb", "3a", 0, 0, 0.8637], ["As", "3a", 0, 0, 0.3542]], "relaxed_in": "r²SCAN+rVV10", "starting_structure": "a calculated one from the Alexandria database"}, "ground_state": {"method": "r²SCAN+rVV10", "program": "dft", "energy_above_hull_meV_per_atom": 22, "magnetic_order": "none"}, "notes_on_the_results": {"notes": ["By Löwdin's projections, Sb's valence shell holds 1.69 s and 3.52 p electrons, of which the p orbital along the axis of Vzz holds 1.37 electrons, and the two across it 1.08 each on average. These counts move charge from anions to cations, so they compare only between sites with like neighbours, and to about 0.03 electron. In our tests such counts followed large changes of a gradient, but not always those of about 10%. In a few test crystals an s electron was worth about −19 mm/s of shift, and a p electron +1.", "The remaining notes are on the crystal's structure and ground state.", "The ground state's bands, in r²SCAN+rVV10, touch or overlap only slightly, and that functional can close a real gap."]}, "run_times": {"this_property": ["r²SCAN+rVV10 single point with electric field gradients, 2 runs (4 atoms): 16 s (4,000 k-points) and 26 s (8,788 k-points) on 16 vCPUs (AMD EPYC).", "r²SCAN+rVV10 single point (4 atoms, 1,728 k-points): 40 s on 4 vCPUs (AMD EPYC).", "Together these used 14 vCPU-minutes."]}}